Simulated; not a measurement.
{"reaction": "SiMe2(OH)2 → SiMe2(OH) + OH", "what": "Loss of OH from dihydroxydimethylsilane as a radical, in the gas", "ligands": {"Me": "methyl", "OH": "hydroxo"}, "about": "Each species is calculated as one uncharged molecule in vacuum, in its lowest form found, whatever its form in a real solid, liquid or vapour. Molecules are chosen to fill series, and some have never been made.", "series": ["Loss of OH from MMe2(OH)2 as a radical, in the gas", "Loss of X from SiMe2X2 as a radical, in the gas", "Loss of OH from Si(OH)2Z2 as a radical, in the gas", "Loss of OH from Si(OH)ₙMe₄₋ₙ as a radical, in the gas"], "method": {"program": "The DFT code, in Gaussian basis sets, with all electrons and scalar relativity (X2C).", "structures": "Shapes, conformers and spins were searched with the learned potential OrbMol-v2. The lowest few of each spin were then relaxed in PBE0-D3(BJ), which also gave the harmonic vibrations. That used x2c-TZVPPall on C and H, and the energies' basis on other atoms.", "energies": "Single points on those structures, each with a search for lower electronic states, in x2c-TZVPPall (quadruple zeta from K on) with added diffuse functions, and with no counterpoise correction. Open shells are unrestricted, and so is a singlet where that lowers it. Each species has the spin that is lowest in ωB97M-V, which is the main method. ωB97M(2) is a double hybrid.", "CCSD(T)": "On restricted Hartree–Fock orbitals, in x2c-TZVPPall, plus MP2's change on going to x2c-QZVPPall with added diffuse functions. Hf to Hg instead have cc-pwCVTZ-PP and cc-pwCVQZ-PP, with core potentials. The valence is correlated, with any shells just under it, and the rest is frozen. It isn't extrapolated to a complete basis.", "thermal_terms": "An ideal gas at 1 bar, of rigid rotors with PBE0-D3(BJ)'s unscaled harmonic vibrations. The entropy of modes under about 100 cm⁻¹ is damped by Grimme's formula. Only one conformer counts, so entropies and free energies of floppy molecules are rough. All the methods share these terms, and the spin–orbit shift.", "charges_and_bond_orders": "Intrinsic charges and spin populations come from the DFT code's own form of intrinsic atomic orbitals, and bond orders are Wiberg–Mayer indices in similar orbitals.", "spin_orbit_coupling": "Only degenerate radicals' first-order lowering is counted, from their PBE0 orbitals, or for a free atom from the DFT code's built-in PBE atom."}, "check_against_measurements": "This reaction counts as unchecked, as the check had too few cases like it. On 36 measured main-group bond enthalpies (nearly all to H, halogens or alkyls, and none of them to Ga or In), ωB97M-V is off by a mean of 10 kJ/mol (3.1%), and passes the marks that were set beforehand.", "check_of_the_search": "Of 139 random reactions that were searched again, with 2.5 times the effort and other random starts, 0 of 263 species and 2 of 32 saddles came out over 4 kJ/mol lower. The largest fall in a barrier was 41 kJ/mol (13%). The reaction enthalpies moved by a mean of 0.1 kJ/mol (0.04%). That leaves out 1 whose repeat hadn't ended.", "products_less_reactants": {"enthalpy_at_298_K_kJ_per_mol": {"ωB97M-V": 565.3, "PBE0-D3(BJ)": 536.4, "r²SCAN-D4": 537.0, "ωB97M(2)": 564.4, "CCSD(T)": 561.9}, "agreement": "The 5 values agree on its sign. They span 29 kJ/mol, or 5% of ωB97M-V's.", "its_parts_kJ_per_mol": {"ωB97M-V electronic energy": 578.6, "spin–orbit shift": -0.8, "PBE0-D3(BJ) zero-point energy": -18.1, "heating to 298 K": 5.6}, "PBE0-D3(BJ)_entropy_at_298_K_J_per_mol_K": 169, "ωB97M-V_Gibbs_energy_at_1_bar_kJ_per_mol": {"298 K": 515, "500 K": 481, "700 K": 447}, "D3(BJ)_dispersion's_part_of_PBE0's_value_kJ_per_mol": 3.7}, "the_broken_bond_in_PBE0-D3(BJ)": {"ligand": "OH", "distances_Å": {"Si–O": 1.653}, "bond_order": 0.78, "relaxed_force_constant_N_per_m": 448, "ligand's_intrinsic_charge_e": -0.47, "ligand's_Bader_charge_e": -0.83, "electronic_energy_to_part_the_unrelaxed_fragments_kJ_per_mol": 550, "their_relaxation_afterwards_kJ_per_mol": {"the rest": -1, "the ligand": -1}}, "ceilings_on_the_rate": {"method": "A rough ceiling, as no path was searched: the equilibrium constant, times the rate at which the two products would rejoin if every collision of hard spheres 5 Å across did so, and at most kT/h. A barrier to rejoining, a change of spin or the need to line up makes the real rate lower, perhaps by powers of ten. It's the forward rate alone, in the high-pressure limit, so a small molecule at a reactor's pressure can be far slower, and a surface far faster. The rates aren't checked against measurements, and an error of 10 kJ/mol changes one 8-fold at 300 °C. The methods share their entropies, whose error can be tenfold too, and isn't in the spread.", "200 °C": {"log10_of_the_rate_per_s": {"ωB97M-V": -43.6, "PBE0-D3(BJ)": -40.4, "r²SCAN-D4": -40.4, "ωB97M(2)": -43.5, "CCSD(T)": -43.2}, "spread_across_methods_in_powers_of_ten": 3.2, "in_ωB97M-V": {"set_by": "the products' parting", "ΔH_kJ_per_mol": 565, "log10_of_the_prefactor_of_exp(−ΔH/RT)_per_s": 18.9}}, "300 °C": {"log10_of_the_rate_per_s": {"ωB97M-V": -32.7, "PBE0-D3(BJ)": -30.1, "r²SCAN-D4": -30.1, "ωB97M(2)": -32.6, "CCSD(T)": -32.4}, "spread_across_methods_in_powers_of_ten": 2.6, "in_ωB97M-V": {"set_by": "the products' parting", "ΔH_kJ_per_mol": 565, "log10_of_the_prefactor_of_exp(−ΔH/RT)_per_s": 18.8}}, "400 °C": {"log10_of_the_rate_per_s": {"ωB97M-V": -25.1, "PBE0-D3(BJ)": -22.9, "r²SCAN-D4": -22.9, "ωB97M(2)": -25.0, "CCSD(T)": -24.8}, "spread_across_methods_in_powers_of_ten": 2.2, "in_ωB97M-V": {"set_by": "the products' parting", "ΔH_kJ_per_mol": 565, "log10_of_the_prefactor_of_exp(−ΔH/RT)_per_s": 18.7}}}, "species": [{"species": "SiMe2(OH)2", "name": "dihydroxydimethylsilane", "formula": "C2H8O2Si", "spin": "singlet", "starts_relaxed": {"by the learned potential": 32, "by DFT, until clearly higher": 2}, "in_PBE0-D3(BJ)": {"bonds_to_the_centre": [{"ligand": "Me", "count": 2, "distances_Å": {"Si–C": 1.856}, "bond_order": 0.84, "relaxed_force_constant_N_per_m": 303, "ligand's_intrinsic_charge_e": -0.32}, {"ligand": "OH", "count": 2, "distances_Å": {"Si–O": 1.652}, "bond_order": 0.78, "relaxed_force_constant_N_per_m": 448, "ligand's_intrinsic_charge_e": -0.47}], "angles_degrees": {"C–Si–C": [114], "C–Si–O": [104, 112], "O–Si–O": [111]}, "centre's_charge_e": {"intrinsic": 1.56, "Bader": 3.07}, "dipole_moment_D": 0.26, "highest_filled_level_eV": -8.27, "orbital_gap_eV": 7.91, "zero_point_energy_kJ_per_mol": 269.3, "entropy_at_298_K_J_per_mol_K": 358, "strongest_harmonic_infrared_bands_[cm⁻¹,km/mol]": [[371, 124], [749, 116], [901, 322], [932, 169], [3938, 134]], "atoms_Å": "Si 0.000 0.000 0.000; C 0.237 -0.242 1.825; H -0.568 -0.849 2.245; H 1.185 -0.742 2.031; H 0.235 0.717 2.347; C 1.337 1.012 -0.796; H 1.395 2.004 -0.345; H 1.149 1.134 -1.865; H 2.308 0.527 -0.685; O -1.479 0.726 -0.130; H -1.779 0.952 -1.009; O 0.028 -1.435 -0.818; H -0.590 -2.110 -0.539"}}, {"species": "SiMe2(OH)", "name": "hydroxodimethylsilicon", "formula": "C2H7OSi", "spin": "doublet", "⟨S²⟩_in_ωB97M-V": 0.751, "starts_relaxed": {"by the learned potential": 24, "by DFT, until clearly higher": 1}, "in_PBE0-D3(BJ)": {"bonds_to_the_centre": [{"ligand": "Me", "count": 1, "distances_Å": {"Si–C": 1.867}, "bond_order": 0.92, "relaxed_force_constant_N_per_m": 282, "ligand's_intrinsic_charge_e": -0.28}, {"ligand": "Me", "count": 1, "distances_Å": {"Si–C": 1.877}, "bond_order": 0.9, "relaxed_force_constant_N_per_m": 267, "ligand's_intrinsic_charge_e": -0.3}, {"ligand": "OH", "count": 1, "distances_Å": {"Si–O": 1.662}, "bond_order": 0.85, "relaxed_force_constant_N_per_m": 430, "ligand's_intrinsic_charge_e": -0.45}], "angles_degrees": {"C–Si–C": [111], "C–Si–O": [105, 111]}, "centre's_charge_e": {"intrinsic": 1.03, "Bader": 2.2}, "centre's_intrinsic_spin_population": 0.81, "dipole_moment_D": 1.12, "highest_filled_level_eV": -5.24, "orbital_gap_eV": 3.7, "zero_point_energy_kJ_per_mol": 228.6, "entropy_at_298_K_J_per_mol_K": 343, "strongest_harmonic_infrared_bands_[cm⁻¹,km/mol]": [[278, 61], [746, 84], [860, 234], [900, 43], [3938, 91]], "atoms_Å": "Si 0.000 0.000 0.000; C 0.383 -0.231 1.812; H -0.348 -0.887 2.287; H 1.375 -0.666 1.945; H 0.358 0.736 2.324; C 1.255 1.126 -0.826; H 1.270 2.099 -0.325; H 1.024 1.286 -1.880; H 2.254 0.691 -0.765; O -1.519 0.672 -0.039; H -1.889 0.867 -0.899"}}, {"species": "OH", "name": "hydroxyl radical", "formula": "HO", "smiles": "[OH]", "spin": "doublet", "⟨S²⟩_in_ωB97M-V": 0.753}], "run_times": ["search over shapes, conformers and spins, with the learned potential OrbMol-v2, 3 runs (2 to 13 atoms): 14 to 35 s each on 4 vCPUs (AMD EPYC, Intel Xeon).", "PBE0-D3(BJ) relaxations and vibrations, in the DFT code, 3 runs (2 to 13 atoms): 5 to 88 s each on 4 vCPUs (AMD EPYC).", "single points in four functionals, with PBE0's charges and bond orders, in the DFT code, 3 runs (2 to 13 atoms): 8 to 77 s each on 4 vCPUs (AMD EPYC).", "CCSD(T) in a triple-zeta basis, and MP2 in a quadruple-zeta one, in the DFT code (13 atoms): 42 s on 16 vCPUs (AMD EPYC).", "CCSD(T) in a triple-zeta basis, and MP2 in a quadruple-zeta one, in the DFT code (11 atoms): 79 s on 8 vCPUs (AMD EPYC).", "CCSD(T) in a triple-zeta basis, and MP2 in a quadruple-zeta one, in the DFT code (2 atoms): 3 s on 4 vCPUs (AMD EPYC).", "PBE0-D3(BJ) single points of the two unrelaxed fragments, in the DFT code (11 atoms): 6 s on 4 vCPUs (AMD EPYC)."]}